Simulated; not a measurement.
{"material": "Al0.75Sc0.25N with Y on 16.7% of the cation sites, stress-free", "wanted": "its permittivity, stiffness and piezoelectric constants", "series": ["Wurtzites with 8 Y on cation sites, in a cell of 48 formula units, stress-free: the host changes", "Al0.75Sc0.25N with 8 X on cation sites, in a cell of 48 formula units, stress-free: the element X changes", "Al0.75Sc0.25N with n Y on cation sites, in a cell of 48 formula units, stress-free: the number n changes"], "method": "Plane-wave PAW DFT in our DFT code, at 0 K, in a neutral periodic cell of 48 formula units, Al28Sc12Y8N48, with a smooth cutoff centred at 570 eV (510 in HSE06). Structures were searched with the learned potential PET-MAD, and relaxed on the forces of r²SCAN+rVV10. The cations are in one fixed quasi-random arrangement. The cell's a and c are relaxed, and it keeps its hexagonal shape. Values in r²SCAN, PBEsol, LDA and HSE06 are each relaxed again in that functional, on its own lattice. Gaps are between the last filled and the first empty level on four k-points that include Γ, after a search for lower electronic states. Optical permittivities and Born charges are by perturbation theory, on k-points that our DFT code refines. The ions' harmonic response, the stiffness and the Berry phases are by finite differences on the k-point (¼, ¼, ¼), and in HSE06 on those four points.", "definitions": "Permittivities are relative and at fixed strain, stiffnesses are at fixed field, and piezoelectric constants are the proper ones. All are those of one domain, with no part from moving walls, hopping defects or a change of phase. Axis 3 is c, from a cation to the anion that it bonds along c, and the tensors are averaged about it. d33f = e33/C33 and e31f = e31 − e33·C13/C33 are a clamped film's, kt² = e33²/(e33² + ε₀·ε33·C33), and the sound speed is the longitudinal one at open circuit. The effective polar frequency is that at which one vibration with all the Born charges' strength would give the ions' part of the permittivity. The shifts are means along axis 3, for a field or a strain along it, and linearity is tested only there. Coordinations are Hoppe's effective ones.", "known_errors": ["Mean errors of r²SCAN+rVV10 against measurements at room temperature, with marks that were set beforehand: undoped wurtzites' stiffness, 5% on 15 values (mark 10%); undoped wurtzites' piezoelectric constants, 17% on 6 values (mark 20%); undoped wurtzites' static permittivity, 8% on 5 values (mark 15%); AlScN's stiffness, 5% on 14 values (mark 10%) and 8% on 6 changes with doping (mark 50%); AlScN's piezoelectric constants e, 10% on 11 values (mark 20%) and 22% on 2 changes with doping (mark 50%); AlScN's piezoelectric constants d, 13% on 7 values (mark 30%); d33 in wurtzite alloys other than AlScN, 57% on 4 values (mark 30%), which misses; their gain in d33, 37% on 6 changes with doping (mark 50%); AlN alloys' coupling, 36% on 7 values (mark 30%) and 65% on 2 changes with doping (mark 50%), which misses; AlN alloys' sound speed, 6% on 5 values (mark 7%) and 20% on 3 changes with doping (mark 50%); AlN alloys' static permittivity, 19% on 8 values (mark 20%); wurtzites' optical permittivity, 12% on 11 values (mark 10%) and 37% on 5 changes with doping (mark 50%), which misses.", "For AlN and its alloys alone, the sizes were off by these amounts: static permittivity −35 to +15% (9 values); constants e −13 to +24% (14 values); constants d −22 to +28% (9 values); coupling −4 to +94% (7 values); stiffness −16 to +14% (19 values); optical permittivity −6 to −3% (3 values).", "Most alloys' measured values are films' or resonators', and laboratories differ by up to about half, so that error may not all be the method's. Strained films, GaN's piezoelectric constants and hosts other than AlN, GaN and ZnO weren't checked against measurements.", "Against denser k-meshes, in three alloys, the semilocal permittivities, stiffnesses and e33 moved by 0.2% at most, and the shears' e by under 2%.", "In 8 polar cells VASP, along our DFT code's patterns of shifts, differed on average by 12.6% in the ions' part of ε33, 1.2% in e33 and 0.3% in C33.", "In 12 nitride alloys, the standard deviation between two or three quasi-random arrangements was 0 to 8% in e33, 1 to 12% in d33f and 0 to 5% in ε33."], "phases": {"wurtzite": {"static_permittivity_33": {"r²SCAN+rVV10": 14.37, "r²SCAN": 14.39, "PBEsol": 15.45, "LDA": 15.21, "HSE06": 14.25}, "static_permittivity_11": {"r²SCAN+rVV10": 10.32, "r²SCAN": 10.36, "PBEsol": 10.87, "LDA": 10.69, "HSE06": 10.06}, "optical_permittivity_33": {"r²SCAN+rVV10": 5.42, "r²SCAN": 5.4, "PBEsol": 5.97, "LDA": 5.92, "HSE06": 5.13}, "optical_permittivity_11": {"r²SCAN+rVV10": 5.24, "r²SCAN": 5.21, "PBEsol": 5.72, "LDA": 5.69, "HSE06": 4.95}, "e33_C_per_m2": {"r²SCAN+rVV10": 2.54, "r²SCAN": 2.45, "PBEsol": 2.73, "LDA": 2.86, "HSE06": 2.56}, "e31_C_per_m2": {"r²SCAN+rVV10": -0.77, "r²SCAN": -0.74, "PBEsol": -0.79, "LDA": -0.83, "HSE06": -0.75}, "e15_C_per_m2": {"r²SCAN+rVV10": -0.31, "r²SCAN": -0.29, "PBEsol": -0.3, "LDA": -0.32, "HSE06": -0.29}, "d33_pm_per_V": {"r²SCAN+rVV10": 26.7, "r²SCAN": 24.9, "PBEsol": 35.9, "LDA": 37.7, "HSE06": 27.5}, "d31_pm_per_V": {"r²SCAN+rVV10": -10.3, "r²SCAN": -9.6, "PBEsol": -13.6, "LDA": -14.3, "HSE06": -10.5}, "d15_pm_per_V": {"r²SCAN+rVV10": -3.5, "r²SCAN": -3.3, "PBEsol": -3.5, "LDA": -3.5, "HSE06": -3.1}, "d33f_pm_per_V": {"r²SCAN+rVV10": 13.05, "r²SCAN": 12.54, "PBEsol": 15.87, "LDA": 16.06, "HSE06": 13.4}, "e31f_C_per_m2": {"r²SCAN+rVV10": -2.45, "r²SCAN": -2.31, "PBEsol": -2.81, "LDA": -3.0, "HSE06": -2.48}, "thickness_coupling_kt2_percent": {"r²SCAN+rVV10": 20.7, "r²SCAN": 19.4, "PBEsol": 24.1, "LDA": 25.4, "HSE06": 21.4}, "C33_GPa": {"r²SCAN+rVV10": 194, "r²SCAN": 195, "PBEsol": 172, "LDA": 178, "HSE06": 191}, "C11_GPa": {"r²SCAN+rVV10": 263, "r²SCAN": 263, "PBEsol": 252, "LDA": 264, "HSE06": 267}, "C12_GPa": {"r²SCAN+rVV10": 145, "r²SCAN": 141, "PBEsol": 142, "LDA": 152, "HSE06": 142}, "C13_GPa": {"r²SCAN+rVV10": 129, "r²SCAN": 126, "PBEsol": 127, "LDA": 135, "HSE06": 129}, "C44_GPa": {"r²SCAN+rVV10": 90, "r²SCAN": 90, "PBEsol": 86, "LDA": 90, "HSE06": 93}, "sound_speed_along_c_km_per_s": {"r²SCAN+rVV10": 8.07, "r²SCAN": 8.05, "PBEsol": 7.75, "LDA": 7.86, "HSE06": 8.04}, "gap_eV": {"r²SCAN+rVV10": 3.34, "r²SCAN": 3.38, "PBEsol": 2.88, "LDA": 2.84, "HSE06": 4.21}, "lattice_constants_A": {"r²SCAN+rVV10": [3.352, 5.059], "r²SCAN": [3.354, 5.079], "PBEsol": [3.358, 5.027], "LDA": [3.335, 4.97], "HSE06": [3.353, 5.056]}, "what_explains_them_in_r²SCAN+rVV10": {"c_over_a": 1.509, "mean_u": 0.4, "least_and_most_buckling_of_a_column_A": [0.27, 0.67], "volume_per_cation_site_A3": 24.6, "density_g_per_cm3": 3.766, "by_element": {"Al": {"coordination": 3.9, "bond_A": 1.917, "bader_charge_e": 2.49, "born_charge_11_33_e": [2.65, 2.73], "shift_against_N_pm_per_MV_per_cm": 0.31, "shift_against_N_pm_per_percent_of_strain": 1.05}, "Y": {"coordination": 4.1, "bond_A": 2.218, "bader_charge_e": 1.97, "born_charge_11_33_e": [3.23, 3.39], "shift_against_N_pm_per_MV_per_cm": 0.49, "shift_against_N_pm_per_percent_of_strain": 2.25}, "Sc": {"coordination": 4.0, "bond_A": 2.096, "bader_charge_e": 1.88, "born_charge_11_33_e": [3.01, 3.31], "shift_against_N_pm_per_MV_per_cm": 0.53, "shift_against_N_pm_per_percent_of_strain": 2.17}, "N": {"coordination": 3.6, "bond_A": 1.972, "bader_charge_e": -2.25, "born_charge_11_33_e": [-2.84, -2.98]}}, "largest_shear_stress_that_the_held_shape_leaves_GPa": 0.5, "effective_polar_frequency_11_33_per_cm": [562, 445], "ions'_part_of_the_permittivity_33": {"linear": 8.94, "between fields of ±1 MV/cm": 8.92}, "with_the_ions_clamped": {"e33_C_per_m2": -0.5, "C33_GPa": 339}, "ions'_part_of_e33_C_per_m2": {"linear": 3.04, "between strains of ±0.5%": 3.05}}}}, "changes": {"from": "AlN with Sc on 25% of the cation sites, stress-free", "the wurtzite phase's static permittivity along c": {"r²SCAN+rVV10": 2.4, "r²SCAN": 2.41, "PBEsol": 2.65, "LDA": 2.63, "HSE06": 2.39, "methods_agree_on_the_sign": "yes"}, "the wurtzite phase's e33, in C/m²": {"r²SCAN+rVV10": 0.29, "r²SCAN": 0.28, "PBEsol": 0.37, "LDA": 0.37, "HSE06": 0.29, "methods_agree_on_the_sign": "yes"}, "the wurtzite phase's d33 with its plane clamped, in pm/V": {"r²SCAN+rVV10": 3.99, "r²SCAN": 3.88, "PBEsol": 5.32, "LDA": 5.22, "HSE06": 4.2, "methods_agree_on_the_sign": "yes"}, "the wurtzite phase's thickness coupling kt², in %": {"r²SCAN+rVV10": 4.6, "r²SCAN": 4.4, "PBEsol": 6.1, "LDA": 5.9, "HSE06": 4.8, "methods_agree_on_the_sign": "yes"}, "the wurtzite phase's C33, in GPa": {"r²SCAN+rVV10": -54, "r²SCAN": -56, "PBEsol": -52, "LDA": -52, "HSE06": -55, "methods_agree_on_the_sign": "yes"}}, "r²SCAN+rVV10_structure_of_the_wurtzite_phase": {"cell_A": [[10.055, 0.0, 0.0], [0.0, 11.61, 0.0], [0.0, 0.0, 10.117]], "fractional_positions": {"Al": "0.0018 0.0031 0.0048; 0.1622 0.2464 0.0156; 0.9932 0.1571 0.2492; 0.1674 0.4113 0.2459; 0.9944 0.0017 0.5022; 0.9970 0.1534 0.7556; 0.0025 0.4882 0.0119; 0.1597 0.9250 0.2574; 0.0081 0.5102 0.5034; 0.1613 0.7567 0.5113; 0.9971 0.6756 0.7597; 0.1585 0.9220 0.7491; 0.3435 0.1662 0.2579; 0.5028 0.4058 0.2637; 0.5144 0.2490 0.4991; 0.3340 0.4952 0.0197; 0.4964 0.7552 0.0085; 0.5024 0.9229 0.2523; 0.4917 0.7532 0.4998; 0.4912 0.9181 0.7594; 0.8445 0.2420 0.0046; 0.6681 0.1683 0.2468; 0.8335 0.2407 0.4994; 0.6747 0.1585 0.7602; 0.8321 0.7594 0.0116; 0.8333 0.9310 0.2478; 0.6640 0.4952 0.5032; 0.8454 0.9199 0.7652", "Y": "0.1623 0.2464 0.4794; 0.1708 0.4187 0.7594; 0.0076 0.6688 0.2325; 0.6668 0.0125 0.5071; 0.8456 0.4022 0.7297; 0.6684 0.4945 0.9936; 0.8354 0.7534 0.4898; 0.6655 0.6804 0.7494", "Sc": "0.1654 0.7565 0.9803; 0.3218 0.9993 0.0085; 0.4957 0.2490 0.9973; 0.3334 0.9892 0.4858; 0.3292 0.1591 0.7431; 0.4966 0.4082 0.7307; 0.3320 0.6799 0.2412; 0.3348 0.5098 0.4756; 0.3339 0.6723 0.7431; 0.6683 0.9972 0.9865; 0.8353 0.4018 0.2591; 0.6558 0.6696 0.2428", "N": "0.0025 0.0020 0.1921; 0.1675 0.2418 0.2128; 0.9777 0.1542 0.4340; 0.1552 0.4302 0.4364; 0.9984 0.9989 0.6937; 0.1474 0.2363 0.6989; 0.0024 0.1631 0.9493; 0.1702 0.4137 0.9818; 0.0067 0.4816 0.1960; 0.1769 0.7791 0.1806; 0.0218 0.6639 0.4500; 0.1456 0.9137 0.4462; 0.0066 0.5274 0.6902; 0.1540 0.7608 0.7107; 0.9840 0.6565 0.9612; 0.1511 0.9289 0.9347; 0.3310 0.0045 0.2218; 0.5008 0.2483 0.2034; 0.3620 0.1652 0.4472; 0.5113 0.4073 0.4547; 0.3283 0.9871 0.6991; 0.5189 0.2297 0.6901; 0.3170 0.1702 0.9520; 0.4747 0.4160 0.9384; 0.3389 0.4884 0.2142; 0.4963 0.7700 0.1923; 0.3247 0.6907 0.4537; 0.5041 0.9028 0.4356; 0.3401 0.5076 0.6771; 0.4896 0.7723 0.6849; 0.3453 0.6566 0.9628; 0.4870 0.9073 0.9451; 0.6627 0.0068 0.2036; 0.8357 0.2310 0.1902; 0.6727 0.1917 0.4300; 0.8409 0.4157 0.4736; 0.6675 0.9921 0.7374; 0.8338 0.2119 0.6840; 0.6815 0.1757 0.9445; 0.8588 0.3990 0.9552; 0.6580 0.4877 0.2120; 0.8237 0.7711 0.2038; 0.6407 0.6543 0.4574; 0.8450 0.9321 0.4323; 0.6640 0.4969 0.6971; 0.8536 0.7677 0.7092; 0.6660 0.6879 0.9751; 0.8514 0.9147 0.9533"}}, "run_times": ["one phase's search with PET-MAD, and its r²SCAN+rVV10 relaxations in our DFT code, 2 runs (96 atoms): 200 to 244 s each on 8 vCPUs (AMD EPYC).", "r²SCAN+rVV10 relaxations and responses to fields and strains, for 1 phase, in our DFT code (96 atoms): 903 s on 16 vCPUs (AMD EPYC).", "the phases relaxed again in r²SCAN, in our DFT code, with steps from PET-MAD (96 atoms): 34 s on 8 vCPUs (AMD EPYC).", "r²SCAN relaxations and responses to fields and strains, for 1 phase, in our DFT code (96 atoms): 641 s on 16 vCPUs (AMD EPYC).", "the phases relaxed again in PBEsol, in our DFT code, with steps from PET-MAD (96 atoms): 38 s on 8 vCPUs (AMD EPYC).", "PBEsol relaxations and responses to fields and strains, for 1 phase, in our DFT code (96 atoms): 523 s on 16 vCPUs (Intel Xeon).", "the phases relaxed again in LDA, in our DFT code, with steps from PET-MAD (96 atoms): 78 s on 8 vCPUs (AMD EPYC).", "LDA relaxations and responses to fields and strains, for 1 phase, in our DFT code (96 atoms): 381 s on 16 vCPUs (AMD EPYC).", "HSE06 relaxations and responses to fields and strains, for 1 phase, in our DFT code (96 atoms): 150 s on one H200."]}